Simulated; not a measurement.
{"formula": "Fe11Ti5O24", "space_group": "P1", "property": "band gap", "method": {"name": "HSE06, without phonons or spin–orbit coupling", "program": "dft", "known_error": "In our tests on 44 magnetic insulators of 3d metals, HSE06 missed the measured gap, mostly an edge of absorption, by 0.7 eV on average, and was usually too wide."}, "notes": ["Whether the gap is direct is left open, since the calculated cell is nearly 4 copies of a smaller one, whose bands it folds together.", "The remaining notes are on the crystal's structure and ground state.", "r²SCAN+U can choose the wrong magnetic order, or give one to a crystal that really has none."], "values": {"band_gap_eV": 1.51, "gap_type": null, "least_direct_gap_eV": null, "sizes_of_the_largest_moments_within_atomic_spheres_μB": {"Fe": 3.96, "O": 0.11}}, "structure": {"cell": {"a": 7.529, "b": 7.476, "c": 8.812, "alpha": 66.69, "beta": 66.7, "gamma": 85.46}, "sites": [["Fe", "1a", 0, 0, 0], ["Fe", "1a", 0.0015, 0.4959, 1.0003], ["Fe", "1a", 0.0703, 0.0569, 0.2891], ["Fe", "1a", 0.2531, 0.7435, 0.5001], ["Fe", "1a", 0.3189, 0.8127, 0.7946], ["Fe", "1a", 0.5054, 0.4929, 0.0049], ["Fe", "1a", 0.4983, 0.992, 0.0058], ["Fe", "1a", 0.5731, 0.5657, 0.2952], ["Fe", "1a", 0.7476, 0.2453, 0.5015], ["Fe", "1a", 0.7559, 0.745, 0.5061], ["Fe", "1a", 0.8131, 0.3116, 0.7951], ["Ti", "1a", 0.0629, 0.5608, 0.2895], ["Ti", "1a", 0.2505, 0.2519, 0.4982], ["Ti", "1a", 0.3146, 0.3122, 0.7963], ["Ti", "1a", 0.5686, 0.0553, 0.2935], ["Ti", "1a", 0.8153, 0.8104, 0.7956], ["O", "1a", 0.0053, 0.8078, 0.8867], ["O", "1a", 0.074, 0.2585, 0.3989], ["O", "1a", 0.0882, 0.2417, 0.729], ["O", "1a", 0.0871, 0.2374, 0.0324], ["O", "1a", 0.2221, 0.5849, 0.0543], ["O", "1a", 0.2457, 0.5734, 0.7468], ["O", "1a", 0.2545, 0.5498, 0.382], ["O", "1a", 0.3202, 0.004, 0.8915], ["O", "1a", 0.3356, 0.9944, 0.5506], ["O", "1a", 0.3414, 0.9777, 0.2476], ["O", "1a", 0.4653, 0.3394, 0.5551], ["O", "1a", 0.4911, 0.314, 0.2548], ["O", "1a", 0.502, 0.3027, 0.8852], ["O", "1a", 0.5736, 0.7558, 0.394], ["O", "1a", 0.582, 0.7339, 0.747], ["O", "1a", 0.5885, 0.7323, 0.055], ["O", "1a", 0.7201, 0.0907, 0.0568], ["O", "1a", 0.7412, 0.0647, 0.7573], ["O", "1a", 0.7518, 0.0552, 0.3895], ["O", "1a", 0.8199, 0.5033, 0.8917], ["O", "1a", 0.8312, 0.4783, 0.5516], ["O", "1a", 0.8364, 0.4855, 0.2394], ["O", "1a", 0.9676, 0.8271, 0.5668], ["O", "1a", 0.9879, 0.8092, 0.2546]], "relaxed_in": "r²SCAN+U (U = 2.5 eV on Fe and 1.4 eV on Ti)", "starting_structure": "a calculated one from the Materials Project"}, "ground_state": {"method": "r²SCAN+U", "program": "dft", "energy_above_hull_meV_per_atom": 18, "band_gap_eV": 1.01, "magnetic_order": "ferrimagnetic"}, "run_times": {"this_property": ["HSE06 single point with band energies, 2 runs (40 atoms, 3×3×3 k-mesh, bands at 10 k-points, spin-polarised): 9.4 to 11 min each on 32 vCPUs (Intel Xeon).", "PBEsol+U single point, 2 runs (40 atoms, 8 k-points, spin-polarised): 40 to 90 s each on 4 vCPUs (Intel Xeon).", "PBEsol+U search for the lowest filling of the orbitals (40 atoms, 8 k-points, spin-polarised, light settings): 97 s on 16 vCPUs (AMD EPYC).", "Together these used 11 vCPU-hours."]}}